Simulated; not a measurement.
{"step": "Ge• + H₂O → Ge–OH + H", "site": "a dangling bond on Ge, backed by two Si and one Ge", "place": "1.4 Å into the Si₀.₇₅Ge₀.₂₅ from interface 1, relaxed Si₀.₇₅Ge₀.₂₅(001) under SiO₂", "stack": "SiO₂ on relaxed Si₀.₇₅Ge₀.₂₅(001)", "series": ["a molecule that passivates one dangling bond and frees an H atom (at H107, a dangling bond on Ge, backed by two Si and one Ge) in a stack of SiO₂ on relaxed Si₀.₇₅Ge₀.₂₅(001), by the molecule", "the step X• + H₂O → X–OH + H (X is the site's own atom), at the dangling bonds in a stack of SiO₂ on relaxed Si₀.₇₅Ge₀.₂₅(001)", "X• + H₂O → X–OH + H (X is the site's own atom), at the dangling bond that H107 leaves in a stack of SiO₂ on relaxed Si₀.₇₅Ge₀.₂₅(001), and in stacks of the same bonding, by the channel's share of Ge"], "model": "The clean cell has 212 atoms and is 11.0 × 11.0 Å in the plane. It repeats 18 Å of Si₀.₇₅Ge₀.₂₅ and 12 Å of amorphous SiO₂, with no vacuum. In the plane the Si₀.₇₅Ge₀.₂₅ has r²SCAN's lattice constant (a = 5.495 Å). The alloy is ordered, but its atoms that bond to the film's anions are all Si, and those that bear H are Ge. Its band edges are those of a 16-atom cell of another order, which in r²SCAN lay within 0.06 eV (about 10% of the gap) of the mean of six random 64-atom ones. The film is one small, fully bonded network of about 2.3 g/cm³, which stands in for the glass. The channel's atoms with one, two and three bonds to O number 5, 2 and 1 at interface 1, and 4, 3 and 2 at interface 2. The cell has the bonds of a model of SiO₂ on relaxed Si₀.₅Ge₀.₅(001). That is one of 48 networks that were annealed by switching bonds under a model of springs, with four H atoms on chosen sorts of site. The learned potential PET-MAD relaxed the lowest, and r²SCAN chose among eight for a low energy, a clean gap, a small field in the channel and a usual density. The cell was aged until 47 anneals and pushes with PET-MAD proposed nothing that r²SCAN put 0.01 eV lower. r²SCAN then relaxed its atoms and its period. A real interface has many local structures, and this is only one. The alloy's order has two planes of pure Si and two of half Ge in turn, which a trend with depth will follow.", "method": "Plane-wave PAW DFT in our DFT code, with waves that fade out about a cutoff of 510 eV and end at 561, the one k-point (¼, ¼, ¼) and 0.01 eV of Gaussian smearing. A model of springs sketched routes for this step, with its possible partners and the sides from which they meet. PET-MAD and another learned potential followed those, and proposed 7 routes. The meta-GGA r²SCAN took a single point at each one's top, and relaxed the ends of each, with all atoms free in a fixed lattice. It ran a climbing-image nudged elastic band of five inner images on 3 of them, and the one with about the lowest top is given, with a preference for the named bonds and for low ends. The screened hybrid HSE06 then relaxed that route's ends and band again. The values in the double range-separated hybrid HISS and the long-range corrected hybrid LC-ωPBE are single points on HSE06's structures. The values in r²SCAN+rVV10 and the GGA RPBE are single points on r²SCAN's structures. The periodic images of each stage's fitted dipole are removed by this study's own model of layered dielectrics. Every functional's start, top and end were solved with a search for lower electronic states. This is one step at one site of one model, and another mechanism can be lower. The energies have no vibrations, tunnelling or temperature.", "known_errors": "Against 10 measured activation energies of H₂'s reaction with dangling bonds and of the H's loss, with zero-point terms, HSE06 was 0.35 eV off on average (16% of their size). That missed our marks, but beat predicting no change between like cases. The others' mean misses were: HISS 0.36 eV (17%), r²SCAN 0.39 eV (18%). At the Si and Ge of a channel, its barriers counted from H₂ in the gas were on average 0.33 eV too low (21%), and its energies to free an H atom 0.48 eV too high (18%). Some of the measured barriers count from H₂ dissolved in the oxide, which could move that first error by 0.1 eV (6%) either way. Those are all in Si, SiGe, SiC or SiO₂, and no other material's, passivant's or step's energy was checked. In 162 cases drawn at random, a wider search from another seed found a top over 0.1 eV lower in r²SCAN for 11, by up to 1.05 eV (65% of its barrier). In 124 cases, VASP's r²SCAN barrier on the same structures differed by 0.01 eV on average (0.9%). A site alone was relaxed once from the clean stack's structure, with no search for lower forms. ", "notes": ["In HSE06 the step between the relaxed ends differs from its name, as Si117–O213 also forms.", "In HSE06 and r²SCAN the H that is given off ends bonded to Si92, and not as a free atom.", "In HSE06 the path passes a well of at least 0.40 eV, so it is more than one step, and only one of its tops was climbed.", "In r²SCAN the path passes a well of at least 0.43 eV, so it is more than one step, and only one of its tops was climbed.", "In r²SCAN another route's end, with the products placed otherwise, lies 0.14 eV under this one's, so the barrier from there is that much higher.", "The two paths differ in whether Si117–O213 changes, so some of the functionals' spread may come from that."], "conventions": "The reaction energy is the end's less the start's. Each is this route's own local minimum, with the reactants or the products side by side, and their lowest form can lie well under it. Atoms keep their numbers in the clean stack, but for added ones and the site's own H, which follow those, and z runs across the layers. Each near atom is given in one periodic image, so a bond may cross the cell's edge. An IAO charge is an atom's charge in our DFT code's intrinsic atomic orbitals.", "bonds_in_HSE06": {"broken": ["Si83–Si92", "O213–H215"], "formed": ["Si92–H215", "Ge100–O213", "Si117–O213"]}, "barrier_eV": {"HSE06": 1.75, "HISS": 1.97, "LC-ωPBE": 1.91, "r²SCAN": 1.64, "r²SCAN+rVV10": 1.63, "RPBE": 1.41}, "reverse_barrier_eV": {"HSE06": 0.93, "HISS": 1.15, "LC-ωPBE": 1.22, "r²SCAN": 0.84, "r²SCAN+rVV10": 0.84, "RPBE": 0.61}, "reaction_energy_eV": {"HSE06": 0.81, "HISS": 0.82, "LC-ωPBE": 0.7, "r²SCAN": 0.79, "r²SCAN+rVV10": 0.8, "RPBE": 0.8}, "eV over the neutral dangling bond alone and H₂O in the gas": {"start": {"HSE06": 0.3, "HISS": 0.21, "LC-ωPBE": 0.29, "r²SCAN": 0.08, "r²SCAN+rVV10": -0.13, "RPBE": 0.88}, "top": {"HSE06": 2.04, "HISS": 2.18, "LC-ωPBE": 2.2, "r²SCAN": 1.72, "r²SCAN+rVV10": 1.51, "RPBE": 2.29}, "end": {"HSE06": 1.11, "HISS": 1.03, "LC-ωPBE": 0.99, "r²SCAN": 0.88, "r²SCAN+rVV10": 0.67, "RPBE": 1.69}}, "agreement_of_the_functionals": {"spread_of_the_barrier": "0.56 eV, or 32% of HSE06's barrier", "all_give_the_reaction_energy_one_sign": true}, "paths": {"HSE06": {"distance_along_it_angstrom": [0.0, 1.57, 3.53, 4.96, 6.44, 7.48, 9.44], "uncorrected_energy_eV": [0.0, 0.18, 1.75, 0.96, 0.96, 1.36, 0.82], "lengths_angstrom": {"Si83–Si92": [2.35, 2.34, 2.39, 2.68, 2.57, 2.35, 3.13], "Si92–H215": [3.63, 3.22, 1.78, 1.54, 1.55, 2.03, 1.51], "Ge100–O213": [2.93, 2.58, 1.89, 1.8, 1.79, 1.79, 1.89], "Si117–O213": [3.13, 3.33, 3.52, 2.88, 2.74, 2.75, 2.0], "O213–H215": [0.96, 0.96, 1.42, 2.78, 2.64, 2.56, 3.22]}}, "r²SCAN": {"distance_along_it_angstrom": [0.0, 1.58, 4.22, 5.89, 7.95, 8.84, 10.67], "uncorrected_energy_eV": [0.0, 0.06, 1.64, 0.8, 1.1, 1.23, 0.8], "lengths_angstrom": {"Si83–Si92": [2.35, 2.35, 2.4, 2.73, 2.31, 2.33, 2.78], "Si92–H215": [3.66, 3.49, 1.79, 1.54, 2.67, 2.28, 1.54], "Ge100–O213": [2.94, 2.84, 1.91, 1.81, 1.8, 1.8, 1.81], "O213–H215": [0.97, 0.96, 1.42, 2.75, 2.58, 2.53, 2.75]}}}, "hydrogen's_vibrations_in_r²SCAN": {"moving_atoms_with_all_others_held": ["H215"], "harmonic_modes_per_cm": {"start": [590, 1138, 3581], "top": ["1140i", 746, 931], "end": [565, 739, 1856]}, "zero_point_energy_to_add_eV": {"barrier": {"H": -0.225, "D": -0.159}, "reverse_barrier": {"H": -0.092, "D": -0.065}, "reaction_energy": {"H": -0.133, "D": -0.094}}}, "rates": {"about": "Estimates as (kT/h) exp(−barrier/kT), with any zero-point term above, and with no entropy or tunnelling. They are for atoms that already lie as at that end, so the supply of a reactant isn't in them. A barrier under 0.15 eV has none, nor has a path with no top between its ends, or an end that is held or that lies over a dip. The isotope ratio is from the harmonic partition functions of the modes above. An error of 0.1 eV is a factor of 18 at 125 °C, and of 6 at 400 °C.", "forward at 125 °C": {"log10_per_second": {"HSE06": -6.4, "HISS": -9.2, "LC-ωPBE": -8.4, "r²SCAN": -5.0, "r²SCAN+rVV10": -4.9, "RPBE": -2.1}, "spread_in_decades": 7.1, "rate_over_that_with_D_for_every_moving_H": 6.9}, "forward at 400 °C": {"log10_per_second": {"HSE06": 1.7, "HISS": 0.1, "LC-ωPBE": 0.5, "r²SCAN": 2.6, "r²SCAN+rVV10": 2.6, "RPBE": 4.3}, "spread_in_decades": 4.2, "rate_over_that_with_D_for_every_moving_H": 3.1}, "reverse at 125 °C": {"log10_per_second": {"HSE06": 2.3, "HISS": -0.5, "LC-ωPBE": -1.4, "r²SCAN": 3.5, "r²SCAN+rVV10": 3.5, "RPBE": 6.4}, "spread_in_decades": 7.8, "rate_over_that_with_D_for_every_moving_H": 2.4}, "reverse at 400 °C": {"log10_per_second": {"HSE06": 6.9, "HISS": 5.2, "LC-ωPBE": 4.7, "r²SCAN": 7.5, "r²SCAN+rVV10": 7.5, "RPBE": 9.3}, "spread_in_decades": 4.6, "rate_over_that_with_D_for_every_moving_H": 1.8}}, "electrons_in_HSE06": {"gap of Si₀.₇₅Ge₀.₂₅, eV": 1.01, "start": {"iao_charges": {"O213": -0.77, "H214": 0.38, "H215": 0.38, "Ge100": 0.0}, "hirshfeld_spins": {"Ge100": 0.48}, "localised orbitals over the valence edge of Si₀.₇₅Ge₀.₂₅": [{"eV": 0.05, "spin": "up", "filling": 1.0, "largest_shares": {"Ge100": 0.39, "Ge93": 0.07}}]}, "top": {"iao_charges": {"O213": -0.7, "H214": 0.39, "H215": 0.14, "Ge100": 0.31}, "hirshfeld_spins": {"H215": 0.15, "Ge100": 0.1, "Si92": 0.1, "Si99": 0.1}, "localised orbitals over the valence edge of Si₀.₇₅Ge₀.₂₅": [{"eV": 0.71, "spin": "up", "filling": 1.0, "largest_shares": {"H215": 0.17, "Si83": 0.1, "Si99": 0.09, "Ge100": 0.09}}]}, "end": {"iao_charges": {"O213": -0.73, "H214": 0.38, "H215": -0.08, "Ge100": 0.34}, "hirshfeld_spins": {"Si83": 0.42, "Si92": 0.07}, "localised orbitals over the valence edge of Si₀.₇₅Ge₀.₂₅": [{"eV": 0.84, "spin": "down", "filling": 0.0, "largest_shares": {"Si83": 0.34, "Si92": 0.06}}]}}, "ends_in_HSE06": {"start": [{"atom": "O213", "bonds_angstrom": {"H214": 0.963, "H215": 0.965}, "bond_angles_degrees": [104.7]}, {"atom": "H214", "bonds_angstrom": {"O213": 0.963}}, {"atom": "H215", "bonds_angstrom": {"O213": 0.965}}, {"atom": "Ge100", "bonds_angstrom": {"Si92": 2.362, "Si97": 2.424, "Ge93": 2.437}, "bond_angles_degrees": [101.2, 107.2, 118.9]}], "end": [{"atom": "O213", "bonds_angstrom": {"H214": 0.975, "Ge100": 1.893, "Si117": 1.998}, "bond_angles_degrees": [108.3, 108.6, 113.1]}, {"atom": "H214", "bonds_angstrom": {"O213": 0.975}}, {"atom": "H215", "bonds_angstrom": {"Si92": 1.509}}, {"atom": "Ge100", "bonds_angstrom": {"O213": 1.893, "Si92": 2.365, "Si97": 2.419, "Ge93": 2.482}, "bond_angles_degrees": [86.1, 100.5, 110.9, 115.4, 119.6, 121.1]}]}, "near_atoms_in_HSE06_angstrom": {"start": {"H215": [-1.08, 0.28, 1.93], "O213": [-0.62, 1.12, 2.03], "Si92": [-0.59, 0.16, -1.67], "H214": [-1.29, 1.79, 1.84], "Ge100": [0.53, 1.91, -0.55], "Si99": [-2.41, -0.61, -0.34], "O182": [-2.23, -0.82, 1.32], "O201": [3.08, 0.14, 0.95], "O189": [0.01, -3.18, 0.93], "Si84": [0.84, -1.2, -2.94], "Ge95": [2.22, -2.44, -1.46], "Si103": [3.64, -0.99, -0.11], "O185": [0.6, -0.82, 3.62], "O156": [1.87, 1.4, 2.97], "O195": [-1.44, 3.53, 1.23], "Si97": [-1.21, 3.59, -0.44], "Si83": [-1.84, 1.53, -3.1], "Si98": [0.95, -4.01, -0.18], "Si113": [-2.94, -1.77, 2.42], "Si123": [3.27, 0.81, 2.42], "Ge93": [2.46, 2.94, -1.61], "Si124": [0.99, 0.67, 4.13], "O183": [1.1, 4.17, 1.36], "Si117": [-0.3, 4.23, 2.16], "O190": [-2.51, -1.38, 3.92], "O203": [-0.27, 1.42, 4.77], "O154": [-4.42, 1.55, 1.12], "O165": [-0.05, 3.73, 3.66], "Si132": [-0.75, 2.96, 4.89], "O198": [-2.33, 3.23, 4.67]}, "top, those over 0.1 Å from the start": {"H215": [0.0, 0.0, 0.0], "O213": [0.4, 1.06, 0.86], "H214": [-0.38, 1.31, 1.37], "Ge100": [0.44, 2.02, -0.77], "O182": [-2.2, -0.64, 1.36], "O195": [-1.37, 3.42, 1.23], "Si113": [-2.89, -1.65, 2.42], "O203": [-0.33, 1.43, 4.63]}, "end, those over 0.1 Å from the start": {"H215": [0.49, -0.77, 0.0], "O213": [0.0, 2.12, 1.33], "Si92": [-0.28, -0.08, -1.1], "H214": [0.75, 1.75, 1.82], "Ge100": [0.27, 2.15, -0.54], "Si99": [-2.41, -0.55, -0.25], "O156": [1.83, 1.27, 2.96], "O195": [-1.68, 3.83, 1.01], "Si97": [-1.44, 3.86, -0.61], "Si83": [-1.9, 1.63, -3.15], "Ge93": [2.4, 2.99, -1.51], "Si124": [1.01, 0.56, 4.2], "O183": [1.1, 4.24, 1.14], "Si117": [-0.32, 4.0, 1.95], "O190": [-2.46, -1.47, 3.95], "O203": [-0.3, 1.34, 4.69], "O165": [-0.04, 3.56, 3.49], "Si132": [-0.73, 2.91, 4.78]}}, "other_routes_in_r²SCAN": ["Its top lies 1.02 eV under the given one's, and in it Ge95–Si103 also breaks, Si103–O213 also forms and Ge100–O213 doesn't change as named.", "Its top lies 0.22 eV over the given one's."], "run_times": ["r²SCAN relaxation in our DFT code (212 atoms): 55 s on 16 vCPUs (AMD EPYC).", "r²SCAN single point with a search for lower states in our DFT code, 5 runs (211 to 214 atoms): 92 to 275 s each on 16 vCPUs (AMD EPYC, Intel Xeon).", "sketches of the reaction's routes from a model of springs: 4 s on 2 vCPUs (Intel Xeon).", "searches for saddles and their ends with a learned potential, and not DFT (214 atoms): 122 s on one shared H100.", "r²SCAN single point in our DFT code, 7 runs (214 atoms): 53 to 266 s each on 16 vCPUs (AMD EPYC, Intel Xeon).", "r²SCAN relaxation of a reaction's end in our DFT code, 15 runs (211 to 214 atoms): 162 to 942 s each on 16 vCPUs (AMD EPYC, AMD EPYC 9755, Intel Xeon, Intel Xeon 6975P-C, Intel Xeon Platinum 8488C).", "search of the reaction's routes with the learned potential PET-MAD (214 atoms): 952 s on 16 vCPUs (AMD EPYC).", "r²SCAN elastic band in our DFT code, 3 runs (214 atoms): 2,729 to 4,932 s each on 16 vCPUs (AMD EPYC, Intel Xeon).", "HSE06 relaxation in our DFT code (212 atoms): 258 s on 16 vCPUs (AMD EPYC).", "HSE06 single point with a search for lower states in our DFT code (212 atoms): 30 s on one H200.", "HSE06 relaxation of a reaction's end in our DFT code, 2 runs (214 atoms): 28 to 44 s each on one H100.", "HSE06 elastic band in our DFT code (214 atoms): 306 s on one H100.", "HSE06 single point with a search for lower states in our DFT code, 4 runs (211 to 214 atoms): 30 to 50 s each on one H100.", "HSE06 relaxation of a reaction's end in our DFT code (211 atoms): 1,102 s on 16 vCPUs (Intel Xeon).", "HISS single point with a search for lower states in our DFT code, 3 runs (214 atoms): 46 to 57 s each on one H100.", "HISS single point with a search for lower states in our DFT code (212 atoms): 56 s on one H200.", "HISS single point with a search for lower states in our DFT code (211 atoms): 1,071 s on 32 vCPUs (AMD EPYC 9755).", "RPBE single point with a search for lower states in our DFT code, 5 runs (211 to 214 atoms): 79 to 294 s each on 16 vCPUs (AMD EPYC, Intel Xeon).", "r²SCAN+rVV10 single point with a search for lower states in our DFT code, 5 runs (211 to 214 atoms): 136 to 279 s each on 16 vCPUs (AMD EPYC, Intel Xeon).", "LC-ωPBE single point with a search for lower states in our DFT code, 4 runs (212 to 214 atoms): 63 to 106 s each on one H100.", "LC-ωPBE single point with a search for lower states in our DFT code (211 atoms): 2,394 s on 32 vCPUs (AMD EPYC 9755).", "r²SCAN displacements of hydrogen in our DFT code, 3 runs (214 atoms): 436 to 873 s each on 16 vCPUs (Intel Xeon, Intel Xeon 6975P-C)."]}